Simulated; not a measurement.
{"formula": "Hf3ZrO8", "space_group": "P-1", "property": "lattice thermal conductivity", "of": {"temperature_K": 600}, "method": {"name": "the phonons' Boltzmann equation with three-phonon, four-phonon and isotope scattering, and wave-like tunnelling between branches, on forces from r²SCAN", "program": "The DFT code, phono3py 4.13 and FourPhonon 1.3, with our own scripts for the force constants", "known_error": "In our test of r²SCAN near 300 K on 44 crystals that are bonded in three dimensions, it lay typically 13% above single crystals' measured values and 50% above polycrystals', and one in ten was off by a factor of 2."}, "notes": ["The conductivity is the ordered model's. Scattering by disorder is left out, so the disordered alloy's may be several times lower, above all where it mixes unlike masses.", "The conductivity is a mean over directions, for the perfect lattice as it is at 0 K, whether or not that survives to this temperature.", "The force constants were fitted to the forces in 142 randomly displaced supercells, with Born charges found by perturbation theory with r²SCAN.", "The strongest bonds set the cubic forces' share, which says little of a loosely held atom.", "The carriers' medians are weighted by the heat that each mode carries, and that of the free path needn't be the product of the other two. These medians follow whichever modes still carry the heat, so more scattering can raise them.", "Branches are counted from the lowest at each wavevector.", "The phonons' mesh has 315 wavevectors, and a listed mode's share of the heat is that of all its equivalent wavevectors together. The modes nearest Γ also stand for the longer waves that the mesh misses, so their shares, and those of the lowest frequencies, depend on the mesh.", "Tunnelling between branches is in the conductivity, and is left out of the shares of the heat and of the medians. Tunnelling isn't calculated again for any figure in grains, with one isotope or without four-phonon scattering.", "The grains' walls are taken to scatter every phonon.", "Wavevectors q are in the reciprocal axes of the conventional cell.", "The values leave out spin–orbit coupling.", "The remaining notes are on the crystal's structure and ground state.", "The gap in r²SCAN is typically 20 to 30% too narrow, by our tests."], "values": {"conductivity_W_per_m_K": 4.9, "conductivity_by_axis_W_per_m_K": {"a": 4.8, "b": 4.3, "c": 5.3}, "principal_conductivities_W_per_m_K": [4.2, 5.0, 5.3], "isotopically_pure_conductivity_W_per_m_K": 4.9, "conductivity_in_100_nm_grains_W_per_m_K": 3.9, "lattice_thermal_diffusivity_mm2_per_s": 1.5, "isochoric_heat_capacity_MJ_per_m3_K": 3.3, "heat_carriers": {"median_free_path_nm": 19, "median_speed_km_per_s": 3.0, "median_lifetime_ps": 5.4, "percent_of_heat_capacity_that_carries_half_the_heat": 1.0}, "frequency_below_which_heat_is_carried_cm-1": {"50%": 73, "90%": 382}, "percent_of_heat_by_frequency_cm-1": {"0 to 50": 29, "50 to 100": 41, "100 to 150": 9, "150 to 200": 6, "200 to 250": 2, "250 to 300": 1, "300 to 350": 1, "350 to 400": 2, "400 to 450": 2, "450 to 500": 2, "over 500": 5}, "percent_of_heat_by_branch": {"1": 23, "2": 23, "3": 18, "4": 5, "5": 5, "6": 1, "7 to 72": 26}, "modes_that_carry_the_most_heat": [{"branch": 3, "at": "q = (1/9, 0, 0)", "equivalent_wavevectors": 2, "frequency_cm-1": 47, "speed_km_per_s": 6.3, "lifetime_ps": 16, "percent_of_heat": 2.6}, {"branch": 3, "at": "q = (0, 0, 1/5)", "equivalent_wavevectors": 2, "frequency_cm-1": 44, "speed_km_per_s": 6.7, "lifetime_ps": 16, "percent_of_heat": 2.3}, {"branch": 2, "at": "q = (0, 1/7, 0)", "equivalent_wavevectors": 2, "frequency_cm-1": 30, "speed_km_per_s": 3.4, "lifetime_ps": 29, "percent_of_heat": 1.8}, {"branch": 1, "at": "q = (1/9, 1/7, 0)", "equivalent_wavevectors": 2, "frequency_cm-1": 36, "speed_km_per_s": 3.4, "lifetime_ps": 34, "percent_of_heat": 1.7}, {"branch": 1, "at": "q = (1/9, 0, 0)", "equivalent_wavevectors": 2, "frequency_cm-1": 22, "speed_km_per_s": 3.0, "lifetime_ps": 43, "percent_of_heat": 1.6}, {"branch": 2, "at": "q = (0, 0, 1/5)", "equivalent_wavevectors": 2, "frequency_cm-1": 25, "speed_km_per_s": 3.9, "lifetime_ps": 29, "percent_of_heat": 1.5}, {"branch": 1, "at": "q = (0, 0, 1/5)", "equivalent_wavevectors": 2, "frequency_cm-1": 21, "speed_km_per_s": 3.2, "lifetime_ps": 40, "percent_of_heat": 1.4}, {"branch": 2, "at": "q = (1/9, 0, 0)", "equivalent_wavevectors": 2, "frequency_cm-1": 28, "speed_km_per_s": 3.8, "lifetime_ps": 23, "percent_of_heat": 1.3}], "heat_capacity_weighted_anharmonic_linewidth_percent_of_frequency": 3.4, "cubic_forces_at_classical_thermal_displacements_percent_of_harmonic": 17, "four_phonon_percent_of_heat_carrying_phonons_scattering": 6, "tunnelling_percent_of_conductivity": 16}, "structure": {"cell": {"a": 5.124, "b": 5.304, "c": 10.385, "alpha": 89.94, "beta": 89.92, "gamma": 80.54}, "sites": [["Hf", "2i", 0.2232, 0.2082, 0.4791], ["Hf", "2i", 0.2236, 0.2084, 0.9794], ["Hf", "2i", 0.2244, 0.7089, 0.7712], ["Zr", "2i", 0.224, 0.7088, 0.2711], ["O", "2i", 0.0497, 0.9791, 0.1281], ["O", "2i", 0.0504, 0.4769, 0.1206], ["O", "2i", 0.0526, 0.9777, 0.6284], ["O", "2i", 0.0536, 0.4797, 0.6207], ["O", "2i", 0.4289, 0.3458, 0.8335], ["O", "2i", 0.4303, 0.342, 0.3333], ["O", "2i", 0.4306, 0.844, 0.4175], ["O", "2i", 0.4314, 0.8451, 0.9164]], "relaxed_in": "r²SCAN", "starting_structure": "an ordered model of a disordered alloy, made by putting other elements into a structure from the Materials Project or the Crystallography Open Database and relaxing it with the learned potential PET-OMat"}, "ground_state": {"method": "r²SCAN", "program": "dft", "energy_above_hull_meV_per_atom": 0, "magnetic_order": "none"}, "notes_on_the_results": {"notes": ["The direction of the lowest principal value lies 22° from b.", "The conductivity would be 6% higher without four-phonon scattering, and unchanged in the relaxation-time approximation.", "Our own correction for the longest sound waves, which phono3py's mesh samples poorly, gives 11% of the conductivity.", "A separate calculation of its harmonic spectrum, by frozen waves, found no imaginary mode at its own wavevectors."]}, "run_times": {"this_property": ["Drawing of randomly displaced supercells: 4 s on 4 vCPUs (AMD EPYC).", "r²SCAN single point, 132 runs: from 12 s (72 atoms, 6 k-points) to 46 s (120 atoms, 2×2×2 k-mesh) on 16 vCPUs (AMD EPYC), summing to 50 min.", "r²SCAN single point, 14 runs (72 atoms): from 28 s (3 k-points) to 37 s (4 k-points) on 4 vCPUs (AMD EPYC), summing to 7.4 min.", "r²SCAN DFPT permittivity and Born charges with their ground state (24 atoms, 40 k-points, further k-points of its own for the field's response): 30 s on 16 vCPUs (AMD EPYC).", "phono3py and FourPhonon, phonon Boltzmann transport with three-phonon scattering and randomly sampled four-phonon processes, after a fit of force constants to given forces (24 atoms, 315 three-phonon q-points): 22 min on 16 vCPUs (Intel Xeon).", "Together these used 20 vCPU-hours."]}}